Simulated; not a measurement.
{"formula": "ThPt2Si2", "space_group": "P4/nmm", "property": "relaxed structure and formation energy", "method": {"name": "r²SCAN", "program": "our DFT code", "known_error": "On alloys and other crystals with few anions or none in our tests, it missed measured formation enthalpies by 0.05 eV per atom and volumes by 1.5% on average."}, "notes": ["A learned potential took the relaxation's first steps, and DFT finished it. No distortion of lower symmetry was looked for, except any that an order of spins or orbitals brings, so the crystal may be unstable against one.", "The values with spin–orbit coupling rest on a further run, with no atom moved. All the others leave it out. In our tests on ThN and ThTe, the coupling raised the formation energy by 0.01 eV per atom in our DFT code, but by 0.06 and 0.03 in VASP.", "The hull is built from a list of measured and predicted phases of these elements, in the same method. Most of those were relaxed by a learned potential and then loosely by DFT, which in a few left the potential's cell as it was.", "In our tests the cohesive energies of 22 transition metals missed by 0.4 eV per atom on average, and a compound carries its elements' errors in proportion.", "In our tests the cohesive energies of Th to Cm missed by up to 1 eV per atom.", "The states at the Fermi level are averaged over about 0.1 eV.", "A label such as Pt1 counts that element's sites, in the structure's order.", "The formation energy is relative to fcc Th, fcc Pt and diamond Si.", "Thorium has no stable isotope, so this crystal is radioactive."], "structure": {"origin_choice": 2, "cell": {"a": 4.277, "c": 9.801}, "sites": [["Th", "2c", 0.25, 0.25, 0.2499], ["Pt", "2a", 0.75, 0.25, 0], ["Pt", "2c", 0.25, 0.25, 0.619], ["Si", "2b", 0.75, 0.25, 0.5], ["Si", "2c", 0.25, 0.25, 0.8684]], "relaxed_in": "r²SCAN", "before_relaxation": {"source": "a calculated one from the Materials Project", "space_group": "P4/nmm", "origin_choice": 2, "cell": {"a": 4.276, "c": 9.805}, "sites": [["Th", "2c", 0.25, 0.25, 0.25], ["Pt", "2a", 0.75, 0.25, 0], ["Pt", "2c", 0.25, 0.25, 0.6191], ["Si", "2b", 0.75, 0.25, 0.5], ["Si", "2c", 0.25, 0.25, 0.868]]}}, "values": {"formation_energy_eV_per_atom": -1.191, "energy_above_hull_meV_per_atom": 0, "cohesive_energy_eV_per_atom": 6.52, "band_gap_eV": 0.0, "states_at_fermi_level_per_eV_per_atom": 0.29, "unenhanced_sommerfeld_coefficient_mJ_per_K2_per_mol_of_atoms": 0.69, "density_g_per_cm3": 12.56, "volume_Å3_per_atom": 17.93, "magnetic_order": "none", "formation_energy_with_spin_orbit_eV_per_atom": -1.185, "band_gap_with_spin_orbit_eV": 0.0, "states_at_fermi_level_with_spin_orbit_per_eV_per_atom": 0.32, "dimensions_of_bonding": 3, "is_polar": false, "nearest_neighbours_Å": {"Pt–Si": 2.44, "Th–Si": 3.24}, "neighbours": {"Th": "8 Si (4 at 3.24 and 4 at 3.25 Å) and 8 Pt (4 at 3.25 and 4 at 3.29 Å) [1 more Si at 3.74 Å]", "Pt1": "4 Si at 2.50 Å, 4 Pt at 3.02 Å and 4 Th at 3.25 Å", "Pt2": "5 Si at 2.44 Å and 4 Th at 3.29 Å", "Si1": "4 Pt at 2.44 Å, 4 Si at 3.02 Å and 4 Th at 3.25 Å", "Si2": "5 Pt (1 at 2.44 and 4 at 2.50 Å) and 4 Th at 3.24 Å [1 more Th at 3.74 Å]"}, "lowest_mixture_of_other_formulas": [{"formula": "Th3Pt4Si4", "space_group": "Immm", "share_of_atoms": 0.733, "formation_energy_eV_per_atom": -1.223, "structure_is_from": "Alexandria"}, {"formula": "PtSi", "space_group": "Pnma", "share_of_atoms": 0.267, "formation_energy_eV_per_atom": -0.69, "structure_is_from": "the Materials Project"}], "energy_above_that_mixture_meV_per_atom": -110}, "notes_on_the_results": {"notes": ["Learned potentials relaxed some other structures of this formula and put them higher, and DFT didn't calculate them. The nearest is in space group I4/mmm, and is estimated to lie about 100 meV per atom higher.", "The relaxed crystal is itself among the listed phases, one from the Materials Project, and the Materials Project or the COD lists a sample in its space group.", "No lower state came from starting with parallel or opposed spins.", "Its electrons could fill whole bands, but these overlap the next by at least 1.52 eV."]}, "run_times": {"relaxation_and_ground_state": ["Our DFT code, r²SCAN single point, 9 runs (10 atoms): from 5 s (192 k-points, light settings) to 43 s (192 k-points, spin-polarised, light settings) on 4 vCPUs, summing to 3.2 min.", "Our DFT code, r²SCAN single point, 3 runs (20 atoms, spin-polarised, light settings): from 15 s (98 k-points) to 29 s (100 k-points) on 16 vCPUs (AMD EPYC), summing to 61 s.", "Our DFT code, r²SCAN relaxation (10 atoms, 216 k-points, 5 steps): 61 s on 4 vCPUs (AMD EPYC).", "Our DFT code, r²SCAN single point with band energies (10 atoms, 256 k-points, bands at 126 k-points): 5 s on 16 vCPUs (AMD EPYC).", "Our DFT code, r²SCAN single point with density of states (10 atoms, 147 k-points, 1,176-point k-mesh for the density of states): 29 s on 4 vCPUs (AMD EPYC).", "Our DFT code, r²SCAN+SOC single point with density of states (10 atoms, 147 k-points, 1,176-point k-mesh for the density of states): 81 s on 16 vCPUs (Intel Xeon).", "Together these used 58 vCPU-minutes."]}}